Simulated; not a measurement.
{"material": "amorphous Nb₀.₉Sm₀.₁O₁.₇₅N₀.₄₄ on monolayer WSe₂", "family": "amorphous insulators on monolayer channels", "design": {"channel": "WSe2", "host": "Nb", "guest": "Sm", "share": 0.1, "nitrogen": 0.2}, "what": "one cell of amorphous Nb₀.₉Sm₀.₁O₁.₇₅N₀.₄₄", "formula": "Nb29Sm3N14O56", "method": "Quenched from the melt with the learned potential PET-MAD, which also gave the vibrations, and relaxed with its cell in r²SCAN (our DFT code). The gap with vibrations is from one snapshot, so its difference from the gap at rest is noisy. A gap is at Γ. It passes over one filled level for every 20 anions, and up to as many empty ones that are spread over fewer than ten atoms. The optical permittivity is from r²SCAN in VASP.", "check_against_measurements": {"summary": "This method failed its check, against 20 barriers for holes by photoemission on MoS₂ and WS₂ of one or more layers. A change of insulator was 1.31 eV off (root mean square), where 0.5 was allowed and predicting no change gives 1.28. The values were 1.0 eV off, and the worst, one each of TiO₂ and ZnO, 2.5 eV. Three changes of channel on silica were 0.95 eV off, against 0.57. Six conduction edges by internal photoemission were from 0.4 eV too low to 1.4 eV too high. These figures are from before hydrogen was tethered to the anions in the melt. The channel's gap, which the barrier for electrons subtracts, is unchecked, as are the density, the permittivity and the bonds.", "properties": {}}, "known_limit": "Where our DFT code holds a lanthanide's 4f shell in the core, it uses pslibrary's PAW files with an added f projector. That projector was set by agreement with VASP, so a repeat in VASP isn't wholly independent.", "caveats": ["The learned potential treated Sm as Y. DFT has Sm with its 4f shell in the core, so the edges leave out any 4f levels.", "By our own rule, a cell is partly crystallised if its cations' strongest Bragg peak is over half a perfect crystal's. Glassy ones have 0.15 to 0.4 of it, and some lie between.", "The hybrid's gaps of these glasses can miss those of real films by about 2 eV either way. Silica's is 9.9 eV against a measured 8.9 (Afanas'ev and Stesmans, 2000)."], "quench_ps": 13.8, "partly_crystallised": false, "gap_ev": {"r2scan": 2.608, "hse06": 3.425, "dielectric_dependent_pbe0": 3.999, "dielectric_dependent_pbe0_with_vibrations": 4.122}, "cations": {"Nb": {"anions_around": 5.379, "median_bond_angstrom": 1.955}, "Sm": {"anions_around": 7.0, "median_bond_angstrom": 2.415}}, "largest_force_left_ev_angstrom": 0.029, "structure_from_learned_potential": {"lattice_angstrom": [[11.877, 0.0, 0.0], [0.0, 11.877, 0.0], [0.0, 0.0, 11.877]], "sites_fractional": [["Nb", 0.4783, 0.5302, 0.4479], ["O", 0.0498, 0.269, 0.563], ["Nb", 0.7728, 0.8807, 0.9257], ["O", 0.0425, 0.373, 0.1798], ["Nb", 0.9854, 0.746, 0.352], ["O", 0.5803, 0.2672, 0.2255], ["N", 0.6352, 0.5027, 0.4748], ["Nb", 0.2641, 0.0031, 0.5834], ["O", 0.8676, 0.3753, 0.8902], ["O", 0.743, 0.0421, 0.4047], ["N", 0.9457, 0.2105, 0.022], ["Nb", 0.2969, 0.4173, 0.0314], ["O", 0.5014, 0.9814, 0.0291], ["N", 0.4547, 0.4325, 0.003], ["O", 0.9731, 0.8347, 0.4986], ["Nb", 0.7896, 0.7923, 0.1924], ["Nb", 0.4966, 0.7059, 0.2574], ["Nb", 0.7075, 0.3723, 0.53], ["Nb", 0.3676, 0.4958, 0.7502], ["Nb", 0.7864, 0.4864, 0.9702], ["O", 0.7237, 0.2773, 0.4033], ["O", 0.5109, 0.2215, 0.9981], ["O", 0.8119, 0.0382, 0.946], ["O", 0.2102, 0.4159, 0.3749], ["O", 0.8457, 0.832, 0.7971], ["O", 0.8886, 0.6259, 0.4595], ["N", 0.3658, 0.6142, 0.3183], ["O", 0.9237, 0.1742, 0.7628], ["O", 0.6831, 0.6496, 0.6573], ["Nb", 0.3386, 0.2641, 0.3164], ["N", 0.4557, 0.3591, 0.7714], ["O", 0.3676, 0.8095, 0.9063], ["Nb", 0.5296, 0.4019, 0.1562], ["Nb", 0.1352, 0.021, 0.3021], ["O", 0.7329, 0.8497, 0.5625], ["O", 0.6995, 0.1234, 0.1237], ["O", 0.1926, 0.2069, 0.2648], ["Nb", 0.845, 0.2149, 0.893], ["Nb", 0.0876, 0.2394, 0.126], ["O", 0.6615, 0.4039, 0.041], ["Nb", 0.9338, 0.546, 0.5896], ["O", 0.2623, 0.2435, 0.4752], ["N", 0.2749, 0.9823, 0.2553], ["Nb", 0.9602, 0.7155, 0.8638], ["O", 0.9798, 0.5884, 0.9542], ["O", 0.212, 0.5357, 0.1073], ["N", 0.1047, 0.6272, 0.3084], ["O", 0.3677, 0.9539, 0.4715], ["Sm", 0.705, 0.6911, 0.4623], ["Nb", 0.5595, 0.3478, 0.8918], ["O", 0.945, 0.6329, 0.7225], ["O", 0.8869, 0.8015, 0.9993], ["N", 0.9163, 0.7005, 0.2051], ["O", 0.6901, 0.2393, 0.8701], ["O", 0.5719, 0.0427, 0.2652], ["Nb", 0.2484, 0.7737, 0.8], ["O", 0.9102, 0.0579, 0.5519], ["O", 0.5495, 0.522, 0.2474], ["O", 0.7678, 0.6348, 0.9033], ["Nb", 0.8804, 0.0886, 0.1224], ["Nb", 0.0105, 0.1345, 0.6357], ["N", 0.8433, 0.4213, 0.6055], ["N", 0.3613, 0.3789, 0.1952], ["O", 0.4156, 0.5347, 0.5896], ["O", 0.2699, 0.4629, 0.8788], ["O", 0.6059, 0.2896, 0.61], ["O", 0.4357, 0.157, 0.4042], ["O", 0.1297, 0.0552, 0.6863], ["Nb", 0.512, 0.8273, 0.9839], ["O", 0.8388, 0.5005, 0.1108], ["Nb", 0.5356, 0.1168, 0.1105], ["Nb", 0.1718, 0.3658, 0.5265], ["O", 0.2638, 0.8715, 0.6734], ["Nb", 0.4165, 0.0081, 0.3257], ["N", 0.613, 0.8025, 0.8614], ["Nb", 0.6358, 0.6439, 0.7982], ["O", 0.1498, 0.0419, 0.4652], ["O", 0.0657, 0.8761, 0.3013], ["O", 0.8481, 0.9424, 0.1661], ["Nb", 0.2336, 0.5418, 0.2754], ["O", 0.2597, 0.6343, 0.7389], ["O", 0.6612, 0.709, 0.2569], ["Sm", 0.0107, 0.5563, 0.133], ["O", 0.6773, 0.8378, 0.0619], ["O", 0.2108, 0.2777, 0.0287], ["O", 0.3988, 0.1447, 0.1989], ["N", 0.0369, 0.0841, 0.1778], ["O", 0.8502, 0.177, 0.2539], ["O", 0.4296, 0.3763, 0.4185], ["N", 0.8207, 0.8245, 0.3512], ["Nb", 0.8373, 0.9216, 0.4829], ["O", 0.2694, 0.3864, 0.6453], ["O", 0.5267, 0.6902, 0.4271], ["Nb", 0.7018, 0.1532, 0.305], ["O", 0.4634, 0.8545, 0.2793], ["O", 0.4846, 0.7124, 0.092], ["N", 0.1029, 0.7829, 0.8579], ["O", 0.0793, 0.4998, 0.5483], ["O", 0.6521, 0.4744, 0.8408], ["O", 0.3549, 0.1056, 0.6481], ["Sm", 0.4247, 0.2639, 0.5857], ["O", 0.4788, 0.6024, 0.7992]]}, "structure_after_r2scan": {"lattice_angstrom": [[11.972, -0.083, 0.066], [-0.083, 12.06, -0.072], [0.066, -0.072, 11.704]], "sites_fractional": [["Nb", 0.4826, 0.5236, 0.4417], ["O", 0.0544, 0.2703, 0.5666], ["Nb", 0.7743, 0.8796, 0.9316], ["O", 0.042, 0.3674, 0.1886], ["Nb", 0.9834, 0.7552, 0.3539], ["O", 0.5756, 0.2616, 0.2232], ["N", 0.636, 0.4998, 0.4713], ["Nb", 0.259, 0.0016, 0.5817], ["O", 0.8678, 0.376, 0.8885], ["O", 0.7295, 0.0492, 0.4159], ["N", 0.9441, 0.213, 0.024], ["Nb", 0.3001, 0.415, 0.0378], ["O", 0.5068, 0.9797, 0.0258], ["N", 0.459, 0.4313, 0.0025], ["O", 0.9676, 0.8468, 0.4984], ["Nb", 0.7884, 0.791, 0.1921], ["Nb", 0.4979, 0.7038, 0.2557], ["Nb", 0.7097, 0.3721, 0.523], ["Nb", 0.3688, 0.4963, 0.754], ["Nb", 0.7912, 0.4904, 0.9709], ["O", 0.7258, 0.2822, 0.3911], ["O", 0.5126, 0.2196, 0.994], ["O", 0.8172, 0.0343, 0.9459], ["O", 0.2035, 0.4349, 0.3816], ["O", 0.8509, 0.8269, 0.8023], ["O", 0.8962, 0.6345, 0.4608], ["N", 0.3687, 0.6156, 0.3155], ["O", 0.9244, 0.175, 0.7619], ["O", 0.6952, 0.6473, 0.6633], ["Nb", 0.342, 0.2541, 0.3085], ["N", 0.4571, 0.3632, 0.7737], ["O", 0.3674, 0.8089, 0.9056], ["Nb", 0.5341, 0.3978, 0.155], ["Nb", 0.1383, 0.0236, 0.2961], ["O", 0.7339, 0.8573, 0.5722], ["O", 0.7004, 0.1251, 0.1218], ["O", 0.1945, 0.2028, 0.2592], ["Nb", 0.8448, 0.22, 0.8929], ["Nb", 0.0854, 0.2409, 0.1212], ["O", 0.662, 0.4035, 0.041], ["Nb", 0.9355, 0.5487, 0.5887], ["O", 0.2618, 0.2566, 0.4665], ["N", 0.2754, 0.9758, 0.2507], ["Nb", 0.9561, 0.7145, 0.8671], ["O", 0.9579, 0.581, 0.9548], ["O", 0.2124, 0.53, 0.118], ["N", 0.1069, 0.6493, 0.3136], ["O", 0.3659, 0.9507, 0.4716], ["Sm", 0.7062, 0.6937, 0.4678], ["Nb", 0.5635, 0.3496, 0.8912], ["O", 0.9397, 0.6294, 0.7273], ["O", 0.8842, 0.798, 0.0073], ["N", 0.9126, 0.6988, 0.212], ["O", 0.692, 0.239, 0.8714], ["O", 0.5702, 0.0421, 0.2632], ["Nb", 0.2497, 0.7731, 0.8], ["O", 0.9103, 0.0666, 0.542], ["O", 0.5477, 0.5201, 0.2463], ["O", 0.7566, 0.6384, 0.9197], ["Nb", 0.8859, 0.0828, 0.1202], ["Nb", 0.0107, 0.1351, 0.6322], ["N", 0.8449, 0.4241, 0.5958], ["N", 0.3648, 0.3666, 0.1882], ["O", 0.4202, 0.52, 0.5869], ["O", 0.2743, 0.4723, 0.8846], ["O", 0.613, 0.2883, 0.6073], ["O", 0.4298, 0.1507, 0.404], ["O", 0.1209, 0.0488, 0.6826], ["Nb", 0.5112, 0.8273, 0.9819], ["O", 0.8346, 0.4894, 0.1174], ["Nb", 0.5392, 0.1174, 0.1055], ["Nb", 0.1722, 0.3707, 0.531], ["O", 0.2584, 0.8738, 0.6773], ["Nb", 0.4154, 0.0019, 0.3233], ["N", 0.6161, 0.8028, 0.8608], ["Nb", 0.638, 0.6419, 0.803], ["O", 0.1525, 0.0489, 0.4611], ["O", 0.0593, 0.8863, 0.2974], ["O", 0.844, 0.9413, 0.1616], ["Nb", 0.2284, 0.5557, 0.2847], ["O", 0.2704, 0.6386, 0.7347], ["O", 0.6624, 0.7047, 0.2533], ["Sm", 0.0081, 0.5523, 0.1363], ["O", 0.6767, 0.8373, 0.064], ["O", 0.2055, 0.2843, 0.0208], ["O", 0.3997, 0.1356, 0.194], ["N", 0.0409, 0.0824, 0.167], ["O", 0.8528, 0.1591, 0.2598], ["O", 0.4328, 0.3719, 0.4059], ["N", 0.8104, 0.8357, 0.3503], ["Nb", 0.8307, 0.9293, 0.4828], ["O", 0.2665, 0.3872, 0.6535], ["O", 0.5265, 0.6831, 0.4278], ["Nb", 0.7008, 0.1503, 0.3047], ["O", 0.4666, 0.8509, 0.2795], ["O", 0.485, 0.7118, 0.0886], ["N", 0.1031, 0.769, 0.8634], ["O", 0.0801, 0.5008, 0.5593], ["O", 0.6598, 0.4736, 0.8406], ["O", 0.3431, 0.1081, 0.6455], ["Sm", 0.4257, 0.2677, 0.5848], ["O", 0.4836, 0.6008, 0.8007]]}, "run_times": ["r²SCAN and HSE06 on the channel in our DFT code, 2 runs (3 to 12 atoms): 24 to 45 s each on 16 vCPUs (AMD EPYC, Intel Xeon).", "melt, quench and vibrations of the glass with PET-MAD, 6 runs (102 atoms): 1,970 to 2,601 s each on 4 vCPUs (AMD EPYC).", "r²SCAN relaxation of the glass in our DFT code, 5 runs (102 atoms): 301 to 576 s each on 16 vCPUs (AMD EPYC).", "levels of the glass in our DFT code, once with HSE06 and twice with dielectric-dependent PBE0, 5 runs (102 atoms): 281 to 441 s each on 16 vCPUs (AMD EPYC, Intel Xeon).", "r²SCAN relaxation of the glass in our DFT code, with no result: 318 s on 16 vCPUs (AMD EPYC).", "melt and quench of the film with PET-MAD, 16 runs (132 atoms): 1,771 to 2,637 s each on 4 vCPUs (AMD EPYC).", "relaxation of the sheet on the film with PET-MAD and D3, 16 runs (168 atoms): 226 to 807 s each on 4 vCPUs (AMD EPYC, Intel Xeon).", "r²SCAN+rVV10 relaxation of the stack in our DFT code, 16 runs (168 atoms): 99 to 246 s each on 16 vCPUs (AMD EPYC, Intel Xeon)."]}